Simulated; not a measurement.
{"formula": "V2FeRh5", "space_group": "Pbam", "property": "relaxed structure and formation energy", "method": {"name": "r²SCAN", "program": "dft", "known_error": "On magnetic metals in our tests, it missed measured formation enthalpies by 0.08 eV per atom and volumes by 2% on average. Its competing phases and elements may have used any of our builds. Put on one zero, their energies agreed within 0.13 meV per atom in nine of ten, but about one magnetic run in fifty ended in another state."}, "notes": ["A learned potential took the relaxation's first steps, and DFT finished it. No distortion of lower symmetry was looked for, except any that an order of spins or orbitals brings, so the crystal may be unstable against one.", "The hull is built from a list of measured and predicted phases of these elements, in the same method. Most of those were relaxed by a learned potential and then loosely by DFT, which in a few left the potential's cell as it was.", "In our tests the cohesive energies of 22 transition metals missed by 0.4 eV per atom on average, and a compound carries its elements' errors in proportion.", "The states at the Fermi level are averaged over about 0.1 eV.", "A label such as Rh1 counts that element's sites, in the structure's order.", "The formation energy is relative to bcc V, ferromagnetic bcc Fe and fcc Rh.", "Our list of phases has no other structure of this formula, so none was compared.", "r²SCAN puts the magnetic metals Cr, Fe and Co too low in energy beside many of their compounds, so one that has been made can seem unstable, most of all where that element is among its competing phases. In our tests, the formation energies of CoSb, Co₂P, Zr₂Co, HfCo₂, FeGe, FeSi and Cr₃Si lay about 0.1 to 0.2 eV per atom above measured ones, but those of Pt's alloys with Cr or Fe (CrPt₃, FePt, FePt₃ and Fe₃Pt) lay about as far below.", "r²SCAN can give a metal moments that are too large, or that the real one lacks, and can choose the wrong order."], "caution": "Some of these results are doubtful; see the notes after them.", "values": {"formation_energy_eV_per_atom": -0.36, "energy_above_hull_meV_per_atom": 25, "cohesive_energy_eV_per_atom": 5.51, "band_gap_eV": 0.0, "states_at_fermi_level_per_eV_per_atom": 0.59, "unenhanced_sommerfeld_coefficient_mJ_per_K2_per_mol_of_atoms": 1.39, "density_g_per_cm3": 10.5, "volume_Å3_per_atom": 13.3, "magnetic_order": "antiferromagnetic", "kind_of_order_is_decided_in_this_method": true, "net_moment_μB_per_formula_unit": 0.0, "dimensions_of_bonding": 3, "is_polar": false, "nearest_neighbours_Å": {"Fe–Rh": 2.59, "V–Rh": 2.62}, "neighbours": {"V": "10 Rh at 2.62 to 2.70 Å and 2 Fe at 2.72 Å [cuboctahedron]", "Fe": "8 Rh (4 at 2.59, 2 at 2.61 and 2 at 2.65 Å) and 4 V at 2.72 Å [cuboctahedron]", "Rh1": "4 V at 2.64 Å, 2 Fe at 2.65 Å and 6 Rh (2 at 2.68 and 4 at 2.69 Å) [cuboctahedron]", "Rh2": "2 Fe at 2.59 Å, 4 V (1 at 2.62, 1 at 2.63 and 2 at 2.67 Å) and 6 Rh at 2.69 Å [cuboctahedron]", "Rh3": "1 Fe at 2.61 Å, 4 V (2 at 2.62 and 2 at 2.70 Å) and 7 Rh (2 at 2.65, 1 at 2.68 and 4 at 2.69 Å) [cuboctahedron]"}, "shortest_distances_of_other_pairs_Å": {"V–V": 3.66, "Fe–Fe": 3.8}, "lowest_mixture_of_other_formulas": [{"formula": "VRh3", "space_group": "P6_3/mmc", "share_of_atoms": 0.6, "formation_energy_eV_per_atom": -0.424, "structure_is_from": "the Materials Project"}, {"formula": "Fe5Rh3", "space_group": "Cmmm", "share_of_atoms": 0.2, "formation_energy_eV_per_atom": -0.212, "structure_is_from": "Alexandria"}, {"formula": "VRh", "space_group": "Cmmm", "share_of_atoms": 0.2, "formation_energy_eV_per_atom": -0.442, "structure_is_from": "the Materials Project"}], "energy_above_that_mixture_meV_per_atom": 25}, "structure": {"cell": {"a": 5.303, "b": 10.566, "c": 3.797}, "sites": [["V", "4g", 0.2349, 0.3732, 0], ["Fe", "2b", 0, 0, 0.5], ["Rh", "2d", 0, 0.5, 0.5], ["Rh", "4g", 0.2316, 0.1202, 0], ["Rh", "4h", 0.0242, 0.7532, 0.5]], "relaxed_in": "r²SCAN", "before_relaxation": {"source": "a calculated one from the Alexandria database", "space_group": "Pbam", "cell": {"a": 5.34, "b": 10.653, "c": 3.799}, "sites": [["V", "4g", 0.2447, 0.3761, 0], ["Fe", "2b", 0, 0, 0.5], ["Rh", "2d", 0, 0.5, 0.5], ["Rh", "4g", 0.2331, 0.1194, 0], ["Rh", "4h", 0.0171, 0.7531, 0.5]]}}, "notes_on_the_results": {"notes": ["The VRh₃ in the mixture lies 9 meV per atom below a measured form, which is in space group Pm-3m (COD 1523066).", "In its magnetic order, a distortion shifts atoms by up to 0.01 Å, which is averaged out in the structure that is given."]}, "run_times": {"relaxation_and_ground_state": ["The learned potential PET-OMat, first guess at the structure, which DFT may not use (16 atoms): 7 s on 4 vCPUs (Intel Xeon).", "r²SCAN single point (16 atoms, 48 k-points, spin-polarised): 1.7 min on 4 vCPUs (Intel Xeon).", "r²SCAN single point (16 atoms, 216 k-points, spin-polarised, light settings): 62 s on 16 vCPUs (Intel Xeon).", "r²SCAN relaxation, 4 runs (spin-polarised): from 29 s (16 atoms, 180 k-points, 5 steps) to 2.2 min (32 atoms, 90 k-points, 5 steps) on 16 vCPUs (Intel Xeon), summing to 4.1 min.", "r²SCAN single point (16 atoms, 216 k-points, light settings): 28 s on 4 vCPUs (Intel Xeon).", "r²SCAN single point, 16 runs (spin-polarised): from 10 s (16 atoms, 216 k-points, light settings) to 2.7 min (32 atoms, 224 k-points) on 16 vCPUs (Intel Xeon), summing to 11 min.", "r²SCAN single point with band energies (32 atoms, 224 k-points, bands at 129 k-points, spin-polarised): 4.9 min on 16 vCPUs (Intel Xeon).", "Together these used 5.8 vCPU-hours."]}}